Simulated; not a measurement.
{"series": "infrared bands: on several surfaces: SiH₂I₂ binds at X–H and loses I as HI", "what_changes": "the surface", "about": "These values are gathered from the members' own records, and the series may have further members that aren't given here. A pair of members is compared in the methods that have both. The methods disagree on it if two put it in opposite orders, each by more than any stated margin, and it's otherwise too close to tell if one is within that margin. Signs are counted likewise. A percentage is null where the mean size is within the margin. Agreement between methods doesn't show that they're right.", "quantities": [{"quantity": "the harmonic wavenumber of the mean M–H stretch of MH₂, after the step, in cm⁻¹", "methods_and_checks": ["Plane-wave PAW DFT on slabs in VASP 6.6.1, with each method's force constants at its own minimum, for the atoms around the named group alone. In the quantity's name, M stands for an added group's central atom, A for one of the face's own atoms other than C, N, O or a chalcogen, and Hal for a halogen. A mean is over r²SCAN+rVV10's modes of that motion, by our code's assignment, whatever their phase or intensity, so neither it nor a highest mode need be where a member's band peaks. The other methods' modes are matched to those. Anharmonicity, which these values lack, lowers a stretch of H by about 4%, or more if it's hydrogen-bonded. Against 27 measured bands of groups on oxides and nitrides, mostly as powders or films, r²SCAN+rVV10's wavenumbers (with anharmonicity for stretches of H, and otherwise harmonic) are a median 1.5% off, or 27 cm⁻¹, with 11 too high. 25 are within 6%, and the worst is 9% off. Of 24 differences of 20 cm⁻¹ or more between like bands, 19 have the right sign, and their median error is 60%. 2 more measured bands couldn't be matched with a calculated one. 1 hadn't finished, and couldn't turn the verdict. That missed our marks, which were a median of 2.5%, nine in ten within 6%, four signs in five, and differences to 50%."], "members": [{"member": "amorphous SiO₂ with 4.1 OH per nm²", "note": "Here it's the mean Si–H stretch of SiH₂ on I and O.", "r²SCAN+rVV10": 2267.0, "rev-vdW-DF2": 2199.0, "PBEsol": 2191.0}, {"member": "α-cristobalite SiO₂(101) with 4.9 single silanols per nm²", "note": "Here it's the mean Si–H stretch of SiH₂ on I and O.", "r²SCAN+rVV10": 2272.0, "rev-vdW-DF2": 2200.0, "PBEsol": 2194.0}, {"member": "β-Si₃N₄(0001) with 6.0 NH₂ and 6.0 NH per nm²", "note": "Here it's the mean Si–H stretch of SiH₂ on I and N.", "r²SCAN+rVV10": 2230.0, "rev-vdW-DF2": 2161.0, "PBEsol": 2159.0}], "agreement": {"margin": 10.0, "all methods": {"on_each_member's_sign": {"agree": 3, "disagree": 0}, "on_each_pair's_order": {"agree": 2, "disagree": 0, "too_close_to_tell": 1}}, "rev-vdW-DF2 against r²SCAN+rVV10": {"on_each_member's_sign": {"agree": 3, "disagree": 0}, "on_each_pair's_order": {"agree": 2, "disagree": 0, "too_close_to_tell": 1}, "mean_difference": -69.7, "mean_absolute_difference_as_percent_of_the_mean_size": 3.1, "mean_absolute_difference_in_changes_between_members_as_percent_of_their_mean_size": 9.5}, "PBEsol against r²SCAN+rVV10": {"on_each_member's_sign": {"agree": 3, "disagree": 0}, "on_each_pair's_order": {"agree": 2, "disagree": 0, "too_close_to_tell": 1}, "mean_difference": -75.0, "mean_absolute_difference_as_percent_of_the_mean_size": 3.3, "mean_absolute_difference_in_changes_between_members_as_percent_of_their_mean_size": 16.7}}}, {"quantity": "the harmonic wavenumber of the highest heavy-atom stretch of O on A and M, after the step, in cm⁻¹", "methods_and_checks": ["Plane-wave PAW DFT on slabs in VASP 6.6.1, with each method's force constants at its own minimum, for the atoms around the named group alone. In the quantity's name, M stands for an added group's central atom, A for one of the face's own atoms other than C, N, O or a chalcogen, and Hal for a halogen. A mean is over r²SCAN+rVV10's modes of that motion, by our code's assignment, whatever their phase or intensity, so neither it nor a highest mode need be where a member's band peaks. The other methods' modes are matched to those. Anharmonicity, which these values lack, lowers a stretch of H by about 4%, or more if it's hydrogen-bonded. Against 27 measured bands of groups on oxides and nitrides, mostly as powders or films, r²SCAN+rVV10's wavenumbers (with anharmonicity for stretches of H, and otherwise harmonic) are a median 1.5% off, or 27 cm⁻¹, with 11 too high. 25 are within 6%, and the worst is 9% off. Of 24 differences of 20 cm⁻¹ or more between like bands, 19 have the right sign, and their median error is 60%. 2 more measured bands couldn't be matched with a calculated one. 1 hadn't finished, and couldn't turn the verdict. That missed our marks, which were a median of 2.5%, nine in ten within 6%, four signs in five, and differences to 50%."], "members": [{"member": "amorphous SiO₂ with 4.1 OH per nm²", "note": "Here it's the highest heavy-atom stretch of O on two Si.", "r²SCAN+rVV10": 1141.0, "rev-vdW-DF2": 1098.0, "PBEsol": 1130.0}, {"member": "α-cristobalite SiO₂(101) with 4.9 single silanols per nm²", "note": "Here it's the highest heavy-atom stretch of O on two Si.", "r²SCAN+rVV10": 1172.0, "rev-vdW-DF2": 1131.0, "PBEsol": 1140.0}], "agreement": {"margin": 10.0, "all methods": {"on_each_member's_sign": {"agree": 2, "disagree": 0}, "on_each_pair's_order": {"agree": 0, "disagree": 0, "too_close_to_tell": 1}}, "rev-vdW-DF2 against r²SCAN+rVV10": {"on_each_member's_sign": {"agree": 2, "disagree": 0}, "on_each_pair's_order": {"agree": 1, "disagree": 0}, "mean_difference": -42.0, "mean_absolute_difference_as_percent_of_the_mean_size": 3.6, "mean_absolute_difference_in_changes_between_members_as_percent_of_their_mean_size": 6.5}, "PBEsol against r²SCAN+rVV10": {"on_each_member's_sign": {"agree": 2, "disagree": 0}, "on_each_pair's_order": {"agree": 0, "disagree": 0, "too_close_to_tell": 1}, "mean_difference": -21.5, "mean_absolute_difference_as_percent_of_the_mean_size": 1.9, "mean_absolute_difference_in_changes_between_members_as_percent_of_their_mean_size": 67.7}}}, {"quantity": "the harmonic wavenumber of the mean scissor of MH₂, after the step, in cm⁻¹", "methods_and_checks": ["Plane-wave PAW DFT on slabs in VASP 6.6.1, with each method's force constants at its own minimum, for the atoms around the named group alone. In the quantity's name, M stands for an added group's central atom, A for one of the face's own atoms other than C, N, O or a chalcogen, and Hal for a halogen. A mean is over r²SCAN+rVV10's modes of that motion, by our code's assignment, whatever their phase or intensity, so neither it nor a highest mode need be where a member's band peaks. The other methods' modes are matched to those. Anharmonicity, which these values lack, lowers a stretch of H by about 4%, or more if it's hydrogen-bonded. Against 27 measured bands of groups on oxides and nitrides, mostly as powders or films, r²SCAN+rVV10's wavenumbers (with anharmonicity for stretches of H, and otherwise harmonic) are a median 1.5% off, or 27 cm⁻¹, with 11 too high. 25 are within 6%, and the worst is 9% off. Of 24 differences of 20 cm⁻¹ or more between like bands, 19 have the right sign, and their median error is 60%. 2 more measured bands couldn't be matched with a calculated one. 1 hadn't finished, and couldn't turn the verdict. That missed our marks, which were a median of 2.5%, nine in ten within 6%, four signs in five, and differences to 50%."], "members": [{"member": "amorphous SiO₂ with 4.1 OH per nm²", "note": "Here it's the mean scissor of SiH₂ on I and O.", "r²SCAN+rVV10": 962.0, "rev-vdW-DF2": 923.0, "PBEsol": 908.0}, {"member": "α-cristobalite SiO₂(101) with 4.9 single silanols per nm²", "note": "Here it's the mean scissor of SiH₂ on I and O.", "r²SCAN+rVV10": 970.0, "rev-vdW-DF2": 931.0, "PBEsol": 910.0}, {"member": "β-Si₃N₄(0001) with 6.0 NH₂ and 6.0 NH per nm²", "note": "Here it's the mean scissor of SiH₂ on I and N.", "r²SCAN+rVV10": 937.0, "rev-vdW-DF2": 899.0, "PBEsol": 884.0}], "agreement": {"margin": 10.0, "all methods": {"on_each_member's_sign": {"agree": 3, "disagree": 0}, "on_each_pair's_order": {"agree": 2, "disagree": 0, "too_close_to_tell": 1}}, "rev-vdW-DF2 against r²SCAN+rVV10": {"on_each_member's_sign": {"agree": 3, "disagree": 0}, "on_each_pair's_order": {"agree": 2, "disagree": 0, "too_close_to_tell": 1}, "mean_difference": -38.7, "mean_absolute_difference_as_percent_of_the_mean_size": 4.0, "mean_absolute_difference_in_changes_between_members_as_percent_of_their_mean_size": 3.0}, "PBEsol against r²SCAN+rVV10": {"on_each_member's_sign": {"agree": 3, "disagree": 0}, "on_each_pair's_order": {"agree": 2, "disagree": 0, "too_close_to_tell": 1}, "mean_difference": -55.7, "mean_absolute_difference_as_percent_of_the_mean_size": 5.8, "mean_absolute_difference_in_changes_between_members_as_percent_of_their_mean_size": 21.2}}}, {"quantity": "the harmonic wavenumber of the highest heavy-atom stretch of Hal on M, after the step, in cm⁻¹", "methods_and_checks": ["Plane-wave PAW DFT on slabs in VASP 6.6.1, with each method's force constants at its own minimum, for the atoms around the named group alone. In the quantity's name, M stands for an added group's central atom, A for one of the face's own atoms other than C, N, O or a chalcogen, and Hal for a halogen. A mean is over r²SCAN+rVV10's modes of that motion, by our code's assignment, whatever their phase or intensity, so neither it nor a highest mode need be where a member's band peaks. The other methods' modes are matched to those. Anharmonicity, which these values lack, lowers a stretch of H by about 4%, or more if it's hydrogen-bonded. Against 27 measured bands of groups on oxides and nitrides, mostly as powders or films, r²SCAN+rVV10's wavenumbers (with anharmonicity for stretches of H, and otherwise harmonic) are a median 1.5% off, or 27 cm⁻¹, with 11 too high. 25 are within 6%, and the worst is 9% off. Of 24 differences of 20 cm⁻¹ or more between like bands, 19 have the right sign, and their median error is 60%. 2 more measured bands couldn't be matched with a calculated one. 1 hadn't finished, and couldn't turn the verdict. That missed our marks, which were a median of 2.5%, nine in ten within 6%, four signs in five, and differences to 50%."], "members": [{"member": "amorphous SiO₂ with 4.1 OH per nm²", "note": "Here it's the highest heavy-atom stretch of I on Si.", "r²SCAN+rVV10": 361.0, "rev-vdW-DF2": 345.0, "PBEsol": 351.0}, {"member": "α-cristobalite SiO₂(101) with 4.9 single silanols per nm²", "note": "Here it's the highest heavy-atom stretch of I on Si.", "r²SCAN+rVV10": 355.0, "rev-vdW-DF2": 340.0, "PBEsol": 348.0}, {"member": "β-Si₃N₄(0001) with 6.0 NH₂ and 6.0 NH per nm²", "note": "Here it's the highest heavy-atom stretch of I on Si.", "r²SCAN+rVV10": 341.0, "rev-vdW-DF2": 327.0, "PBEsol": 336.0}], "agreement": {"margin": 10.0, "all methods": {"on_each_member's_sign": {"agree": 3, "disagree": 0}, "on_each_pair's_order": {"agree": 2, "disagree": 0, "too_close_to_tell": 1}}, "rev-vdW-DF2 against r²SCAN+rVV10": {"on_each_member's_sign": {"agree": 3, "disagree": 0}, "on_each_pair's_order": {"agree": 2, "disagree": 0, "too_close_to_tell": 1}, "mean_difference": -15.0, "mean_absolute_difference_as_percent_of_the_mean_size": 4.3, "mean_absolute_difference_in_changes_between_members_as_percent_of_their_mean_size": 10.0}, "PBEsol against r²SCAN+rVV10": {"on_each_member's_sign": {"agree": 3, "disagree": 0}, "on_each_pair's_order": {"agree": 2, "disagree": 0, "too_close_to_tell": 1}, "mean_difference": -7.33, "mean_absolute_difference_as_percent_of_the_mean_size": 2.1, "mean_absolute_difference_in_changes_between_members_as_percent_of_their_mean_size": 25.0}}}]}